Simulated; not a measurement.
{"formula": "Ca3Pd3Cu2", "space_group": "Cmcm", "property": "Bader charges", "method": {"name": "r²SCAN, with Bader's analysis of the density", "program": "our DFT code", "known_error": "In our tests on over 100 crystals, our DFT code's and VASP's mean charges of an element differed by 0.01 e in the median, and by about 0.3 e at most, in perchlorates, where our DFT code's match a calculation with all the electrons."}, "notes": ["Sites are numbered by element in the order of the structure's list, and are given only where an element's atoms differ by 0.05 e or more.", "A Bader charge is not an oxidation state: in a salt it's usually smaller, and in an alloy it also counts how the atoms share the space.", "Our own script averages the atoms' charges, and gives any maximum of the density on a bond between two like atoms of a non-metal or metalloid to those atoms.", "Electrons between the atoms, as in an electride, count as an atom's unless the density has a maximum there."], "structure": {"cell": {"a": 4.298, "b": 10.495, "c": 14.348}, "sites": [["Ca", "4c", 0, 0.1336, 0.25], ["Ca", "8f", 0, 0.4146, 0.1047], ["Pd", "4c", 0, 0.84, 0.25], ["Pd", "8f", 0, 0.1188, 0.0406], ["Cu", "8f", 0, 0.2856, 0.5981]], "relaxed_in": "r²SCAN", "starting_structure": "a calculated one from the Alexandria database"}, "values": {"mean_charges_e": {"Ca": 1.37, "Pd": -1.13, "Cu": -0.36}, "charges_of_unlike_sites_e": {"Pd1": -1.45, "Pd2": -0.97}, "mean_basin_volumes_Å3": {"Ca": 14.2, "Pd": 27.4, "Cu": 18.4}}, "ground_state": {"method": "r²SCAN", "program": "our DFT code", "energy_above_hull_meV_per_atom": 74, "magnetic_order": "none"}, "run_times": {"this_property": ["Our DFT code, r²SCAN single point with Bader charges (16 atoms, 288 k-points): 29 s on 16 vCPUs (Intel Xeon)."]}}